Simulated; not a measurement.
{"formula": "Y4RhAl12", "space_group": "Im-3m", "property": "orbital make-up of the electronic states", "method": {"name": "r²SCAN, with Löwdin's projections of the states", "program": "our DFT code", "known_error": "In our tests on 61 crystals, our DFT code and VASP agreed within 0.05 eV on a centre and 1 point on a share nine times in ten, but another choice of orbitals often changes a share by 10 to 60% of itself, and typically moves a centre by 0.1 eV, or by 0.3 for an early metal's d and 0.7 for a metal's p."}, "notes": ["Our DFT code projects the states on free atoms' orbitals, made orthogonal by Löwdin's method, and our own script averages over energy, so counts and shares are approximate.", "A shell's centre is the mean energy of the middle 80% of its filled states, over all its element's atoms, and its marks are the means around their 10% and 90% points. Its count includes its share of the bonds, so a formally empty shell has one too.", "Energies are from the Fermi level, and states are counted down to −12 eV, or −17 for Y 4d and Al 3p. A shell may have gaps between its marks, so its centre is a mean and needn't be a level. Weight in a distant band can pull a mark far out, and the centre too.", "Densities of states are of both spins, and are converged to about 5%, except beside narrow peaks and in dips. Those at the Fermi level are averaged over about 0.1 eV, so beside a steep edge they take in its tail.", "The rest of the states lies in shells that aren't named, such as most elements' outer s, or in no orbital, as between the atoms. Most metals' empty p shells aren't projected on, so their neighbours' counts and shares take in part of that weight.", "The d shell of Y is wide enough to take in part of the neighbours' states, so its weight in the filled states and at the Fermi level can be too high."], "structure": {"cell": {"a": 8.605}, "sites": [["Y", "8c", 0.25, 0.25, 0.25], ["Rh", "2a", 0, 0, 0], ["Al", "12d", 0.25, 0, 0.5], ["Al", "12e", 0.2862, 0, 0]], "relaxed_in": "r²SCAN", "starting_structure": "a calculated one from the Alexandria database"}, "values": {"filled_shells": {"Y 4d": {"electrons_per_atom": 2.5, "centre_eV": -2.36, "lower_mark_eV": -5.6, "upper_mark_eV": -0.5}, "Rh 4d": {"electrons_per_atom": 8.5, "centre_eV": -3.08, "lower_mark_eV": -4.4, "upper_mark_eV": -1.4}, "Al 3p": {"electrons_per_atom": 2.1, "centre_eV": -3.14, "lower_mark_eV": -7.0, "upper_mark_eV": -0.8}}, "states_at_the_fermi_level_per_eV_per_atom": 0.27, "mean_states_per_eV_per_atom_in_ranges_from_the_fermi_level": {"−1.5 to 0 eV": 0.45, "−0.3 to 0 eV": 0.32, "0 to 0.3 eV": 0.22, "0 to 1.5 eV": 0.29}, "shares_at_the_fermi_level_percent": {"Al 3p": 45, "Y 4d": 34, "Rh 4d": 4, "the rest": 17}, "states_at_the_fermi_level_per_eV_per_atom_of_its_element": {"Y 4d": 0.39, "Rh 4d": 0.17, "Al 3p": 0.17}}, "ground_state": {"method": "r²SCAN", "program": "our DFT code", "energy_above_hull_meV_per_atom": 21, "magnetic_order": "none"}, "notes_on_the_results": {"notes": ["Within 1.5 eV of the Fermi level the density of states, per eV and atom and averaged over about 0.1 eV, is highest (0.60) at −1.35 eV. Within 1.5 eV of the Fermi level it is lowest (0.20) at +0.20 eV."]}, "run_times": {"this_property": ["Our DFT code, r²SCAN single point with density of states (17 atoms, 6×6×6 k-mesh, 11×11×11 k-mesh for the density of states): 10 s on 16 vCPUs (AMD EPYC)."]}}